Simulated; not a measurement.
{"formula": "C15H9BF2O3", "space_group": "P-1", "property": "spin–orbit splittings at the band edges", "method": {"name": "r²SCAN with spin–orbit coupling", "program": "dft", "known_error": "In our tests on 11 semiconductors with no atom heavier than tellurium, r²SCAN's split-off energies were typically 5% under the measured ones (in Carrier and Wei, arXiv:cond-mat/0403409), while its gaps are usually too narrow, and its spin splittings have had only one test against measurement (Sakano et al., arXiv:1205.3005)."}, "notes": ["The bands, and so the gap, were made self-consistent with spin–orbit coupling, with no atom moved.", "The crystal has an inversion, which with time reversal keeps every level twofold, so no band's spins are split.", "Coordinates of k are in the reciprocal axes of the conventional cell."], "caution": "The crystal's structure or ground state is in some doubt; see the notes after the results.", "values": {"r²SCAN_gap_without_the_coupling_eV": 1.98, "r²SCAN_gap_with_the_coupling_eV": 1.99, "valence_top_at": "near k = (0.5, 0.33, −0.25)", "conduction_bottom_at": "near k = (0.58, 0.33, 0.25)", "valence_spin_splitting_meV": 0, "valence_spin_splitting_coefficient_α_eV_Å": 0, "conduction_spin_splitting_meV": 0, "conduction_spin_splitting_coefficient_α_eV_Å": 0}, "structure": {"cell": {"a": 6.972, "b": 9.568, "c": 9.647, "alpha": 74.39, "beta": 78.14, "gamma": 71.69}, "sites": [["C", "2i", 0.006, 0.3522, 0.4083], ["C", "2i", 0.0438, 0.1984, 0.4174], ["C", "2i", 0.0721, 0.4438, 0.2818], ["C", "2i", 0.146, 0.1365, 0.2987], ["C", "2i", 0.1744, 0.3824, 0.1609], ["C", "2i", 0.2094, 0.2274, 0.1705], ["C", "2i", 0.2202, 0.8744, 0.95], ["C", "2i", 0.2432, 0.4782, 0.0286], ["C", "2i", 0.2585, 0.731, 0.9246], ["C", "2i", 0.2593, 0.9885, 0.8349], ["C", "2i", 0.334, 0.4402, 0.8977], ["C", "2i", 0.3382, 0.9612, 0.6954], ["C", "2i", 0.3435, 0.7009, 0.7866], ["C", "2i", 0.3844, 0.5499, 0.7768], ["C", "2i", 0.382, 0.8187, 0.671], ["H", "2i", 0.0086, 0.8718, 0.4829], ["H", "2i", 0.0418, 0.5634, 0.2751], ["H", "2i", 0.0788, 0.599, 0.5007], ["H", "2i", 0.1781, 0.0166, 0.3053], ["H", "2i", 0.1621, 0.8927, 0.0587], ["H", "2i", 0.2302, 0.1012, 0.8521], ["H", "2i", 0.29, 0.1787, 0.0788], ["H", "2i", 0.3658, 0.0538, 0.6082], ["H", "2i", 0.4466, 0.793, 0.5656], ["B", "2i", 0.4743, 0.3269, 0.7058], ["O", "2i", 0.2111, 0.623, 0.0382], ["O", "2i", 0.3828, 0.3067, 0.8627], ["O", "2i", 0.4671, 0.494, 0.6637], ["F", "2i", 0.3266, 0.7598, 0.31], ["F", "2i", 0.3565, 0.2978, 0.6248]], "relaxed_in": "r²SCAN+rVV10", "starting_structure": "a measured one from the Crystallography Open Database"}, "ground_state": {"method": "r²SCAN+rVV10", "program": "dft", "energy_above_hull_meV_per_atom": 206, "magnetic_order": "none"}, "notes_on_the_results": {"notes": ["Without the coupling, neither edge is a threefold level that lies clear of the other bands, so no split-off energy is given.", "The remaining notes are on the crystal's structure and ground state.", "Its volume ends 7% smaller than in the measured structure from which it began. The calculation leaves out thermal and zero-point expansion.", "In our tests on crystals of molecules, so narrow a gap in r²SCAN+rVV10 was typically 25 to 40% narrower than HSE06's, which may itself be too narrow."]}, "run_times": {"this_property": ["r²SCAN single point, 2 runs (60 atoms): 9 s (18 k-points) and 24 s (72 k-points) on 16 vCPUs (Intel Xeon).", "r²SCAN single point with band energies, 3 runs (60 atoms, 18 k-points): from 13 s (bands at 15 k-points) to 46 s (bands at 78 k-points) on 16 vCPUs (Intel Xeon), summing to 79 s.", "r²SCAN+SOC single point with band energies (60 atoms, 18 k-points, with a search for the band edges over many further k-points): 47 s on 16 vCPUs (Intel Xeon).", "Together these used 42 vCPU-minutes."]}}